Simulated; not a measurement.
{"formula": "Cs2AgCuF6", "space_group": "I4/mmm", "property": "effective masses", "method": {"name": "r²SCAN without spin–orbit coupling or phonons, as the bare bands' conductivity masses, averaged over each edge's carriers at 300 K", "program": "The DFT code and BoltzTraP2 26.3.1", "known_error": "We have no test on magnets, whose masses depend strongly on the functional."}, "notes": ["A carrier's mass is the harmonic mean over directions.", "The distance to the next band is the least at one k-point, among the states within 0.1 eV of the edge.", "The moments are held in their order, which a real crystal may have lost at 300 K. Another order, even of nearly the same energy, can halve or double a heavy mass.", "The remaining notes are on the crystal's structure and ground state.", "r²SCAN can choose the wrong magnetic order, or give one to a crystal that really has none."], "caution": "Some of these results are doubtful; see the notes after them.", "structure": {"cell": {"a": 6.174, "c": 8.561}, "sites": [["Cs", "4d", 0, 0.5, 0.25], ["Ag", "2a", 0, 0, 0], ["Cu", "2b", 0, 0, 0.5], ["F", "4e", 0, 0, 0.2718], ["F", "8h", 0.2784, 0.2784, 0]], "relaxed_in": "r²SCAN", "starting_structure": "a calculated one from the Open Quantum Materials Database"}, "values": {"electron_mass_mₑ": 1.5, "electron_masses_by_direction_mₑ": {"in the ab plane": 8.9, "along c": 0.56}, "electron_density_of_states_mass_mₑ": 6.2, "effective_density_of_conduction_states_at_300_K_per_cm3": 3.8e+20, "distance_to_the_next_conduction_band_of_its_spin_eV": 0.06, "hole_mass_mₑ": 1.4, "hole_masses_by_direction_mₑ": {"in the ab plane": 0.94, "along c": 36}, "hole_density_of_states_mass_mₑ": 2.8, "effective_density_of_valence_states_at_300_K_per_cm3": 1.2e+20, "distance_to_the_next_valence_band_of_its_spin_eV": 0.24}, "ground_state": {"method": "r²SCAN", "program": "dft", "energy_above_hull_meV_per_atom": 0, "magnetic_order": "antiferromagnetic"}, "notes_on_the_results": {"notes": ["HSE06 puts a band edge in another valley, so the masses may differ from these.", "The gap of these bands, 0.67 eV, is well under HSE06's, 1.67, but HSE06 can overstate the gaps of such compounds, so either may be the nearer.", "The magnetic cell is twice as large as the crystal's primitive cell. That folds the bands, so the next band can be the same one, brought from another wavevector.", "The remaining notes are on the crystal's structure and ground state.", "Against the structure on which the magnetic orders were first compared, the lowest one's relaxation strains the crystal by up to 1.0%.", "The starting and relaxed structures are both distorted forms of one more symmetric crystal, but about different axes of it. The given structure, and any values by direction, are those of one domain of that distortion. A mixture of domains, or warmth, could average the distortion out.", "Without a U, the gap in r²SCAN of a compound with moments on an open d shell can be several times too narrow."]}, "run_times": {"this_property": ["r²SCAN single point with band energies, 6 runs (20 atoms, 108 k-points, spin-polarised): from 17 s (bands at 36 k-points) to 2.8 min (bands at 209 k-points) on 16 vCPUs (AMD EPYC), summing to 6.1 min.", "BoltzTraP2, band interpolation and Boltzmann transport (20 atoms, 10 bands, 720 irreducible k-points): 16 s on 4 vCPUs (AMD EPYC).", "Together these used 98 vCPU-minutes."]}}